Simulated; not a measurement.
{"material": "amorphous Hf₃₉Al₂₆Ba₂₁Y₁₄ oxide", "family": "amorphous high-κ oxides", "design": {"base": "Hf", "second": "Al", "second_percent": 26, "third": "Y", "third_percent": 14, "fourth": "Ba", "fourth_percent": 21, "nitrogen": 0}, "nominal_atomic_percent": {"Al": 10.04, "Ba": 8.11, "Hf": 15.06, "O": 61.39, "Y": 5.41}, "method": "The learned potential PET-MAD-S 1.6 cooled 6 melts of about 99 atoms (starting temperature 4400 to 4500 K) at 96 to 99 K/ps, with its pressure corrected to DFT's, to 45% of their starting temperature, and then to 300 K in a few ps. r²SCAN+rVV10 then relaxed each glass's atoms and volume at 0 K. Springs kept the hot anions from pairing. So fast a quench leaves more disorder than a real glass has, and the composition may really crystallise or unmix. VASP then calculated the cells in r²SCAN+rVV10 at one k-point, without spin. A cell counts as relaxed if no force is over 0.15 eV/Å. A learned potential proposes how the ions follow a strain or a field, and directions in which it slides are pinned. That can leave one cell's modulus a fifth too high. The moduli are Voigt's averages, an upper bound. Neighbours are counted within 1.32 times the cation's usual distance to its three nearest anions, and their means are over the cations. The mean bond length averages each kind of bond's median. The formation energy is from the elements' crystals and molecules, whose runs had their own cutoff and k-meshes, with no correction. The electrons' responses are plain r²SCAN's. The spectrum is of independent electrons on a finer mesh, with the empty bands raised by HSE06's shift. Tauc's line is fitted where α is 30,000 to 200,000 per cm, and no gap is given where it ends well below the cells' lowest transitions. The index is at 633 nm, from ε∞ in a finite field, with that spectrum's dispersion.", "check_against_measurements": {"summary": "Against measurements on dense films and bulk glasses of oxides and oxynitrides, this method's mean error, and its root-mean-square error in a change, were: density 1% low and 5% (45 cases); Young's modulus 18% low and 21% (29 cases); index 1% high and 3% (34 cases); dielectric constant κ 3% low and 37% (76 cases); Tauc gap 13% low and 23% (31 cases, and 1 with no value). Over amorphous materials of all sorts, they were 1% high and 2% for 50 bond lengths, and 1% high and 13% for 53 coordination numbers. No formation energy or thermal conductivity was compared.", "properties": {"density": {"bar": "met", "least_change_taken_as_resolved": "12%"}, "Young's modulus": {"bar": "missed, with an error in a change of 21% (23% among films), against a bar of 11% and 64% for predicting no change", "least_change_taken_as_resolved": "26%"}, "refractive index": {"bar": "missed, with an error in a change of 4.1% among films, against a bar of 3.5% and 19% for predicting no change", "least_change_taken_as_resolved": "7%"}, "dielectric constant κ": {"bar": "missed, with an error in a change of 37% (45% among films), against a bar of 15% and 90% for predicting no change", "least_change_taken_as_resolved": "57%"}, "Tauc gap": {"bar": "missed, with an error in a change of 23%, against a bar of 9% and 39% for predicting no change", "least_change_taken_as_resolved": "26%"}, "mean bond length": {"bar": "missed, with an error in a change of 2.7% among films, against a bar of 2% and 22% for predicting no change", "least_change_taken_as_resolved": "4%"}, "mean coordination number": {"bar": "missed, with an error in a change of 13% (15% among films), against a bar of 10% and 69% for predicting no change", "least_change_taken_as_resolved": "17%"}}}, "density_g_per_cm3": {"mean": 6.401, "standard_error": 0.036, "cells": 6}, "youngs_modulus_gpa": {"mean": 93.326, "standard_error": 2.172, "cells": 6}, "refractive_index": {"mean": 1.896, "standard_error": 0.004, "cells": 4}, "static_dielectric_constant": {"mean": 15.656, "standard_error": 0.295, "cells": 4}, "tauc_gap_ev": {"mean": 5.518, "standard_error": 0.066, "cells": 4}, "mean_coordination": {"mean": 5.9, "standard_error": 0.045, "cells": 6}, "mean_bond_length_angstrom": {"mean": 2.252, "standard_error": 0.011, "cells": 6}, "formation_energy_ev_per_atom": {"mean": -3.539, "standard_error": 0.005, "cells": 6}, "reuss_lower_bound_on_youngs_modulus_gpa": 80.228, "neighbours": {"Al": {"O": {"number": 4.367, "median_distance_angstrom": 1.776}}, "Ba": {"O": {"number": 7.646, "median_distance_angstrom": 2.814}}, "Hf": {"O": {"number": 5.889, "median_distance_angstrom": 2.082}}, "O": {"Al": {"number": 0.716, "median_distance_angstrom": 1.776}, "Ba": {"number": 1.003, "median_distance_angstrom": 2.814}, "Hf": {"number": 1.448, "median_distance_angstrom": 2.082}, "Y": {"number": 0.541, "median_distance_angstrom": 2.296}}, "Y": {"O": {"number": 6.188, "median_distance_angstrom": 2.296}}}, "spectrum": {"note": "Near and below the gap it includes the defect states that so fast a quench leaves.", "photon_energy_ev": [4.5, 5.0, 5.5, 6.0, 6.5, 7.0, 7.5, 8.0, 8.5], "epsilon_2": [0.0, 0.004, 0.043, 0.235, 0.773, 1.777, 2.842, 3.727, 4.218]}, "notes_on_the_results": {"remarks": ["HSE06's highest filled and lowest empty levels at Γ, which may be a defect's, lie 4.97, 5.17, 4.90, 5.04 eV apart in the cells. It puts the six levels on each side of the gap 1.07 eV further apart, on average, than r²SCAN does.", "Tauc's line is fitted to the cells' mean r²SCAN spectrum of independent electrons, raised by that much, where α is 30,000 to 200,000 cm⁻¹. α first reaches 10,000 cm⁻¹ at 5.65 eV and 100,000 cm⁻¹ at 6.50 eV.", "The cells' own indices are 1.893, 1.889, 1.896, 1.907, and those cells' mean density is 6.388 g/cm³."]}, "run_times": ["melt and quench on the learned potential PET-MAD-S 1.6 (with VASP's single points, to correct its pressure), 6 runs (96 to 101 atoms): 6,519 to 8,023 s each on 4 vCPUs (AMD EPYC).", "r²SCAN+rVV10 relaxation in VASP, 6 runs (96 to 101 atoms): 457 to 1,243 s each on 16 vCPUs (AMD EPYC, Intel Xeon).", "r²SCAN response to a field in VASP, 4 runs (96 to 101 atoms): 1,856 to 2,428 s each on 16 vCPUs (AMD EPYC).", "r²SCAN+rVV10 force constants in VASP, 4 runs (96 to 101 atoms): 488 to 931 s each on 16 vCPUs (AMD EPYC, Intel Xeon).", "r²SCAN+rVV10 elastic constants in VASP, 6 runs (96 to 101 atoms): 874 to 1,588 s each on 16 vCPUs (AMD EPYC).", "HSE06 levels in VASP, 4 runs (96 to 101 atoms): 303 to 387 s each on 16 vCPUs (AMD EPYC).", "r²SCAN optical spectrum in VASP, 4 runs (96 to 101 atoms): 730 to 919 s each on 16 vCPUs (AMD EPYC, Intel Xeon)."]}